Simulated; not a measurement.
{"formula": "Co3Ru", "space_group": "P-6m2", "property": "dilute substitutional solute", "of": {"solute": "Mn"}, "method": {"name": "r²SCAN supercell, relaxed in a fixed cell and corrected for its strain", "program": "dft", "known_error": "In pure non-magnetic metals, plain r²SCAN missed 22 measured heats of solution by 0.13 eV on average and up to 0.5, 32 changes of volume by 0.6 Å³ and up to 3.8, with transition metals' the worst, and 18 bindings with a vacancy by 0.07 eV and up to 0.2, and all three heats at saturation were 0.3 to 0.7 eV too high; no compound was checked; no magnet was checked in this functional."}, "notes": ["One atom of Mn took the place of one of Ru or Co in an antiferromagnetic supercell of 104 atoms that repeats every 9.3 Å, and the atoms were relaxed in the fixed cell. Each of three unlike sites was calculated.", "No site between the atoms was calculated. Each relaxation kept its starting symmetry, so a lower form with less would have been missed. Zero-point motion and the entropy of vibrations are left out.", "An element's sites are numbered in the order in which the structure lists them.", "The remaining notes are on the crystal's structure and ground state.", "r²SCAN puts the magnetic metals Cr, Fe and Co too low in energy beside many of their compounds, so one that has been made can seem unstable, most of all where that element is among its competing phases.", "r²SCAN can give a metal moments that are too large, or that the real one lacks, and can choose the wrong order."], "caution": "The crystal's structure or ground state is in some doubt; see the notes after the results.", "structure": {"cell": {"a": 2.574, "c": 8.062}, "sites": [["Co", "1a", 0, 0, 0], ["Co", "2h", "1/3", "2/3", 0.2428], ["Ru", "1b", 0, 0, 0.5]], "relaxed_in": "r²SCAN", "starting_structure": "an ordered model of a disordered alloy, made by putting other elements into a structure from the Materials Project or the Crystallography Open Database and relaxing it with the learned potential PET-OMat"}, "values": {"replaces": "Ru", "heat_of_solution_from_its_element_eV": -0.31, "chemical_potential_of_the_replaced_atom_for_that_heat_from_its_element_eV": 0.0, "heat_of_solution_at_saturation_eV": 0.15, "change_of_volume_Å3_per_solute_atom": -1.3, "solute_moment_μB": 3.1}, "ground_state": {"method": "r²SCAN", "program": "dft", "energy_above_hull_meV_per_atom": 150, "magnetic_order": "antiferromagnetic"}, "notes_on_the_results": {"notes": ["Its heat of solution on Ru is −0.31 eV, counted from antiferromagnetic δ-Mn (space group Im-3m, lower in r²SCAN than its usual form), so dissolving it gives off heat. That is for the growth of the host that favours the solute most, with a chemical potential, counted from the element at 0 K, of 0.00 eV for Ru, in equilibrium with elemental Co. It would be −0.11 eV on Co2 and 0.16 eV on Co1, in the growth that favours each. At saturation the heat on Ru is 0.15 eV, with chemical potentials, counted from the elements at 0 K, of −0.45 eV for Mn and 0.00 eV for Ru, in equilibrium with elemental Co and solid MnCo₂ from our own calculations. That heat depends on how stable solid MnCo₂ really is, for which only a predicted structure was used. The higher that is, the less dissolves. The host lies 150 meV per atom above its competing phases, which set the chemical potentials. Its own atoms' are on average that much higher, and one element's may be several times that, which would shift the heats.", "Relaxing moves the nearest atoms: 6 Co by 0.02 Å outwards on average; 6 Ru by 0.02 Å inwards on average. By the cell's stress and the host's bulk modulus, each atom of Mn would shrink the crystal by 1.3 Å³, or 11% of a mean atom's volume. The Mn has a moment of 3.12 μB. A real solute's may fluctuate or be screened, which this calculation can't show, and its size and heat depend on it. The cell has a net moment of 2.22 μB, along the solute's.", "The remaining notes are on the crystal's structure and ground state.", "Another structure of this formula, one built by analogy with a form of RuIr₃, in space group I4/mmm, lies 11 meV per atom below the crystal."]}, "run_times": {"this_property": ["Choice of a supercell: 2 s on 16 vCPUs (AMD EPYC).", "r²SCAN single point, 9 runs (spin-polarised): from 1.8 min (8 atoms, 2,184 k-points) to 7.4 min (104 atoms, 18 k-points) on 16 vCPUs (AMD EPYC), summing to 46 min.", "r²SCAN single point, 3 runs (104 atoms, 168 k-points, spin-polarised): 29 to 72 min each on 32 vCPUs (Intel Xeon), summing to 2.8 h.", "r²SCAN relaxation in a fixed cell, 6 runs (104 atoms, 18 k-points, spin-polarised): from 7.0 min (4 steps) to 12 min (6 steps) on 16 vCPUs (AMD EPYC), summing to 58 min.", "Together these used 118 vCPU-hours.", "Its runs, timed or not, include those on the perfect crystal, but not any shared ones behind its elements' energies and its competing phases."]}}